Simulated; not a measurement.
{"defect": "a vacancy of O", "place": "1.3 Å into the amorphous SiO₂ from interface 1, amorphous Y₂O₃ under amorphous SiO₂", "stack": "amorphous Y₂O₃ on amorphous SiO₂", "series": ["the O vacancy in a stack of amorphous Y₂O₃ on amorphous SiO₂, by its depth at interface 1, amorphous Y₂O₃ under amorphous SiO₂"], "model": "The clean cell has 205 atoms and is 11.0 × 11.0 Å in the plane. It repeats 12 Å of amorphous Y₂O₃ and 13 Å of amorphous SiO₂, with no vacuum. The periodic stack has 12 Å of amorphous Y₂O₃ and 13 Å of amorphous SiO₂, with two abrupt interfaces and no hydrogen. Both glasses were melted and quenched together, with walls to keep their cations from mixing, on the learned potential NEP89, and then annealed on the learned potential PET-MAD, while a restraint kept the layers from polarising along the normal. This one was chosen from 8 that r²SCAN relaxed, by their energies, gaps, built-in fields and odd coordinations. r²SCAN aged it by keeping whichever of 770 local disturbances lowered it, and relaxed its atoms and its period at a fixed area. The disorder of so small a cell leaves a built-in field of about 0.5 V/nm in the amorphous Y₂O₃, in r²SCAN. It is one model of many possible local structures.", "method": "Plane-wave PAW DFT in our DFT code, with waves that fade out about a cutoff of 510 eV and end at 561, the one k-point (¼, ¼, ¼) and 0.01 eV of Gaussian smearing. The meta-GGA r²SCAN and the screened hybrid HSE06 each relaxed all the atoms, at a fixed lattice. The learned potential PET-MAD, which knows no charge, relaxed 48 starts near this site and proposed 14 forms. Rough neutral single points, and then the relaxed states' orbitals, suggested which charges could be stable with the Fermi level between about -1.4 and 6.1 eV on HSE06's scale below. No charge past ±4 was tried, nor past ±2 in a cell that differs from the clean one only by an O atom or an added H. r²SCAN relaxed the likeliest forms, and some that were built by rule, with the charge +2, +1, 0, −1 or −2. In each charge that it held, it also relaxed any new form among the lowest two that another learned potential found from those forms and 32 or more distortions. That search had two rounds, whose starts and forms are counted together, repeats included. The second had more and other distortions, and handed up to twice as many forms to r²SCAN. HSE06 relaxed the lowest of them and further starts, with the charge +2, +1, 0 or −1. Each charge's lowest state was then solved again, in every functional, with a free spin and a search for lower electronic states. A charge counts only if it stays at the defect. Its periodic images are removed by this study's own solution of Komsa and Pasquarello's model, with a Gaussian charge and a fitted dipole between layers of calculated permittivity, lined up at the far atoms. As a check, HSE06 relaxed each state again in a cell of twice the area, without that search. A layer's band edges are calculated apart, in the same functional on a k-mesh, and lined up by the potential at its inner atoms. They are the bulk material's, and lack a thin layer's confinement, though a monolayer's are those of the lone sheet. A crystal's have r²SCAN's shift from spin–orbit coupling, which nothing else has, and a glass's lie in the tails of its bands. No energy has vibrations or temperature.", "known_errors": "Against 10 measured levels of dangling bonds at Si and SiC under SiO₂, HSE06 was 0.58 eV off on average (28% of the gap). That failed our check, as it did no better between like cases than predicting no change. On Si its +1/0 levels were on average 0.31 eV too low (28%), and its 0/−1 levels 0.13 eV too high (12%). On SiC those of a C adatom over a second-layer C, which may not be the measured centre, were 2.01 eV too high (62%). Against 46 measured levels of main-group defects in bulk crystals, placed in the middle of such stacks' channels, HSE06 gave a value for 43, and was 0.13 eV off on average (7% of the gap). That missed our marks, but beat predicting no change between like cases. Against 24 measured levels of transition metals placed likewise, HSE06 was 0.18 eV off on average (13% of the gap). That passed our check. Against 9 measured levels in insulators, which are less surely assigned, HSE06 gave a value for 7, and was 0.54 eV off on average (8% of the insulator's calculated gap), mostly too low. That missed our marks, but beat predicting no change between like cases. Against 36 measured valence offsets at insulators, HSE06 was 0.73 eV off on average (36% of their size), mostly too low. That missed our marks, but beat predicting no change between like cases. HSE06's isotropic hyperfine couplings were a median of 22% from 9 measured ones. That missed our marks, but beat predicting no change between like cases. A 4×4 k-mesh moved r²SCAN's formation energies of seven defects by up to 0.03 eV (about 1%) in a stack on Si that is 12 Å wide, and a Si vacancy's by 0.18 eV (about 5%) in one of 11 Å. The search for forms had one round unless the method says two, and it can miss a lower one, above all in a glass. After one round, a harder search put some charge over 0.1 eV lower in r²SCAN in 18 of 70 random defects, by 0.55 eV on average (19% of those formation energies) and up to 1.3. After two, a third round did so in 8 of 50 others, by 0.47 eV on average (23% of those formation energies) and up to 1.0. A state with fewer than two unpaired electrons had our DFT code's light search for lower electronic states, and its standard one lowered none of 180 such states. In 139 defects, VASP's r²SCAN levels on the same structures differed by 0.02 eV on average (0.8% of the first layer's HSE06 gap).", "notes": ["In HSE06 these atoms have left their sites in the clean stack, by up to 1.5 Å: in charge +2 and +1, O164. The energies and levels of such a charge include that rearrangement.", "A cell of twice the area moves HSE06's energy of charge +2 by -0.49 eV and +1 by -0.32 eV, so the values aren't converged to better than that.", "The defect may have further levels in its own layer's wider gap, since a charge whose orbital lies in the bands of amorphous Y₂O₃ can't be kept on it here."], "conventions": "Edges, levels and orbitals count from each functional's own valence edge of amorphous Y₂O₃, where that layer comes nearest to the defect. A formation energy has the Fermi level there, and exchanges atoms with O₂ molecules. Atoms keep their numbers in the clean stack. The near atoms' places count from the defect's centre, with z across the layers. Each is at its periodic image nearest that, so a bond may cross the cell's edge. An IAO charge is an atom's charge in our DFT code's intrinsic atomic orbitals. A distortion includes any shift of whole layers against each other, which so small a cell can exaggerate.", "the_site_in_the_clean_stack_in_HSE06": {"atoms": [{"atom": "O170", "bonds_angstrom": ["Si 1.637", "Si 1.641", "Y 2.518"], "bond_angles_degrees": [92.2, 100.4, 158.4], "iao_charge": -0.89}], "distances_between_its_neighbours_angstrom": [3.06, 3.22, 3.24]}, "band_edges_eV": {"HSE06": {"amorphous Y₂O₃": {"valence": 0.0, "conduction": 5.15}, "amorphous SiO₂": {"valence": -1.42, "conduction": 6.05}}, "HISS": {"amorphous Y₂O₃": {"valence": 0.0, "conduction": 5.89}, "amorphous SiO₂": {"valence": -1.65, "conduction": 6.89}}, "TASK": {"amorphous Y₂O₃": {"valence": 0.0, "conduction": 5.53}, "amorphous SiO₂": {"valence": -1.5, "conduction": 7.0}}, "r²SCAN": {"amorphous Y₂O₃": {"valence": 0.0, "conduction": 4.19}, "amorphous SiO₂": {"valence": -1.26, "conduction": 5.11}}}, "lowest held charges as the Fermi level rises through the gap of amorphous Y₂O₃": {"HSE06": ["+2", "0"], "HISS": ["+2", "0"], "TASK": ["+2", "0"], "r²SCAN": ["+2", "0"]}, "charge_transition_levels": [{"charges": "+2/+1", "eV": {"HSE06": 2.82, "HISS": 3.26, "TASK": 2.19, "r²SCAN": 1.93}, "against amorphous Y₂O₃": {"in the gap": ["HSE06", "HISS", "TASK", "r²SCAN"]}, "in_HSE06": {"both_charges_can_be_the_lowest": false, "mass_weighted_distortion_angstrom_root_u": 9.1, "note": "The two charges differ in their bonds, so the distortion and any relaxation energy include that rebonding, which may have a barrier.", "from the edges of amorphous Y₂O₃, eV": {"over_valence": 2.82, "under_conduction": 2.33}, "from the edges of amorphous SiO₂, eV": {"over_valence": 4.24, "under_conduction": 3.23}, "at the fixed atoms of charge +1": {"vertical_level_eV": 0.2, "relaxation_energy_eV": 2.63}, "eV in a cell of twice the area": 3.0}}, {"charges": "+2/0", "eV": {"HSE06": 2.31, "HISS": 2.83, "TASK": 1.44, "r²SCAN": 1.49}, "against amorphous Y₂O₃": {"in the gap": ["HSE06", "HISS", "TASK", "r²SCAN"]}, "in_HSE06": {"both_charges_can_be_the_lowest": true, "mass_weighted_distortion_angstrom_root_u": 20.0, "that without the shift of the whole amorphous Y₂O₃ against the rest": 17.8, "note": "The two charges differ in their bonds, so the distortion and any relaxation energy include that rebonding, which may have a barrier.", "from the edges of amorphous Y₂O₃, eV": {"over_valence": 2.31, "under_conduction": 2.85}, "from the edges of amorphous SiO₂, eV": {"over_valence": 3.72, "under_conduction": 3.75}, "eV in a cell of twice the area": 2.55}}, {"charges": "+1/0", "eV": {"HSE06": 1.79, "HISS": 2.39, "TASK": 0.69, "r²SCAN": 1.06}, "against amorphous Y₂O₃": {"in the gap": ["HSE06", "HISS", "TASK", "r²SCAN"]}, "in_HSE06": {"both_charges_can_be_the_lowest": false, "mass_weighted_distortion_angstrom_root_u": 18.3, "that without the shift of the whole amorphous Y₂O₃ against the rest": 16.4, "note": "The two charges differ in their bonds, so the distortion and any relaxation energy include that rebonding, which may have a barrier.", "from the edges of amorphous Y₂O₃, eV": {"over_valence": 1.79, "under_conduction": 3.36}, "from the edges of amorphous SiO₂, eV": {"over_valence": 3.21, "under_conduction": 4.27}, "at the fixed atoms of charge +1": {"vertical_level_eV": 4.53, "relaxation_energy_eV": 2.74}, "eV in a cell of twice the area": 2.11}}], "U = E(q+1) + E(q−1) − 2E(q), in eV, by q": {"+1": {"HSE06": -1.04, "HISS": -0.87, "TASK": -1.5, "r²SCAN": -0.87}}, "charge_states": [{"charge": "+2", "formation_energy_eV": {"HSE06": 1.02, "HISS": 0.41, "r²SCAN": 2.84}, "in_HSE06": {"net_spin_moment_mu_B": 0, "atoms": [{"atom": "Si130", "bonds_angstrom": {"O161": 1.599, "O173": 1.621, "O151": 1.643, "O164": 1.656}, "bond_angles_degrees": [99.9, 100.1, 103.6, 111.5, 120.8, 121.7], "iao_charge": 1.8, "iao_charge_in_the_clean_stack": 1.81}, {"atom": "Si103", "bonds_angstrom": {"O189": 1.577, "O57": 1.598, "O187": 1.637, "O180": 1.755}, "bond_angles_degrees": [88.2, 105.7, 106.7, 107.8, 109.7, 134.0], "iao_charge": 1.7, "iao_charge_in_the_clean_stack": 1.71}, {"atom": "Y16", "bonds_angstrom": {"O81": 2.121, "O68": 2.164, "O57": 2.26, "O45": 2.269, "O56": 2.276, "O173": 2.532}, "iao_charge": 1.26, "iao_charge_in_the_clean_stack": 1.23}, {"atom": "Y14", "bonds_angstrom": {"O201": 2.295, "O60": 2.3, "O198": 2.313, "O84": 2.325, "O144": 2.331, "O146": 2.492}, "iao_charge": 1.31, "iao_charge_in_the_clean_stack": 1.31}, {"atom": "O69", "bonds_angstrom": {"Y38": 2.158, "Y18": 2.167, "Y17": 2.187}, "bond_angles_degrees": [103.0, 105.4, 149.5], "iao_charge": -0.79, "iao_charge_in_the_clean_stack": -0.79}, {"atom": "Y18", "bonds_angstrom": {"O87": 2.081, "O69": 2.167, "O178": 2.232, "O68": 2.323, "O45": 2.399, "O99": 2.567, "O171": 2.896}, "iao_charge": 1.24, "iao_charge_in_the_clean_stack": 1.29}, {"atom": "O164", "bonds_angstrom": {"Si117": 1.655, "Si130": 1.656, "Y17": 2.625}, "bond_angles_degrees": [115.0, 115.5, 128.1], "iao_charge": -0.91, "iao_charge_in_the_clean_stack": -0.92}, {"atom": "Y37", "bonds_angstrom": {"O196": 2.166, "O144": 2.209, "O155": 2.278, "O92": 2.284, "O44": 2.398, "O202": 2.679}, "iao_charge": 1.36, "iao_charge_in_the_clean_stack": 1.36}], "distances_across_the_defect_angstrom": {"Si103–Y16": 3.35, "Si130–Y16": 3.49, "Si130–Si103": 4.46}, "new_bonds_angstrom": {"Y16–O173": 2.53, "Si103–O180": 1.75, "Si130–O164": 1.66}, "broken_bonds_angstrom": {"Y14–O69": 3.5, "Y18–O164": 3.78, "Y37–O180": 3.65}, "largest_move_of_a_host_atom_angstrom": {"within 5 Å": 1.49, "beyond": 0.93}, "included_correction_for_periodic_images_eV": 0.36, "near_atoms_angstrom": {"O173": [1.4, 0.84, -0.31], "O187": [-1.89, -0.18, 0.36], "Si130": [0.96, 1.81, 0.91], "Si103": [-1.68, -1.4, -0.71], "Y16": [-0.11, 1.07, -2.34], "O57": [-1.37, -0.8, -2.16], "O151": [-0.53, 2.5, 0.94], "O161": [1.06, 1.06, 2.32], "O189": [-1.01, -2.83, -0.62], "Si112": [2.78, 0.47, -1.31], "O56": [1.86, -0.04, -2.56], "Si122": [0.11, 0.22, 3.35], "O47": [-1.48, 0.27, 3.01], "O45": [-1.82, 2.38, -1.63], "O172": [0.52, -1.33, 3.19], "Si119": [-3.53, -0.2, 0.12], "O164": [1.89, 3.14, 0.56], "O180": [-3.41, -1.68, -0.64], "O196": [3.78, -0.66, -0.82], "O92": [2.31, -3.17, -0.46], "O68": [0.99, 2.9, -2.67], "Y38": [0.74, -3.47, -2.12], "O81": [-0.91, 1.19, -4.3], "Y18": [-0.61, 4.43, -1.96], "Si117": [1.95, 4.28, 1.76], "Y17": [2.81, 3.9, -1.78], "O171": [-1.66, 4.8, 0.71], "Y37": [4.2, -2.63, -1.61], "O144": [2.74, -3.24, -3.15], "O178": [-1.05, -4.57, -2.83], "O87": [-1.19, 3.95, -3.9], "O69": [1.29, 5.47, -1.79], "O202": [4.47, -3.92, 0.72], "O44": [4.68, -1.3, -3.55], "O99": [-2.99, 5.24, -1.46], "O155": [-5.02, -3.8, -2.44], "O84": [2.62, -2.69, -5.89], "O146": [4.01, 4.64, -3.45], "O198": [0.49, -4.78, -5.49], "Y14": [2.72, -4.79, -4.89], "O201": [2.49, 4.05, -5.64], "O60": [4.92, -4.66, -5.54]}}, "change of HSE06's formation energy in a cell of twice the area, eV": -0.49, "higher_forms_without_the_electronic_search": {"r²SCAN": [{"eV_higher": 0.63, "net_spin_moment_mu_B": 0, "new_bonds_angstrom": {"O54–Si130": 1.78, "Si103–O180": 1.77}, "broken_bonds_angstrom": {"Y37–O180": 3.59}}]}}, {"charge": "+1", "formation_energy_eV": {"HSE06": 3.84, "HISS": 3.67, "r²SCAN": 4.77}, "in_HSE06": {"net_spin_moment_mu_B": 1, "atoms": [{"atom": "Si130", "bonds_angstrom": {"O161": 1.603, "O173": 1.612, "O151": 1.642, "O164": 1.655}, "bond_angles_degrees": [99.6, 100.9, 102.8, 111.7, 120.4, 122.4], "iao_charge": 1.8, "iao_charge_in_the_clean_stack": 1.81}, {"atom": "Si103", "bonds_angstrom": {"O189": 1.607, "O187": 1.629, "O57": 1.641}, "bond_angles_degrees": [104.6, 108.7, 114.2], "iao_charge": 1.29, "iao_charge_in_the_clean_stack": 1.71}, {"atom": "Y16", "bonds_angstrom": {"O81": 2.121, "O68": 2.186, "O56": 2.245, "O45": 2.248, "O57": 2.339, "O173": 2.548}, "iao_charge": 1.21, "iao_charge_in_the_clean_stack": 1.23}, {"atom": "Y14", "bonds_angstrom": {"O60": 2.267, "O201": 2.3, "O144": 2.321, "O84": 2.338, "O198": 2.354, "O146": 2.465}, "iao_charge": 1.3, "iao_charge_in_the_clean_stack": 1.31}, {"atom": "O69", "bonds_angstrom": {"Y38": 2.119, "Y18": 2.17, "Y17": 2.18}, "bond_angles_degrees": [103.7, 107.3, 143.9], "iao_charge": -0.78, "iao_charge_in_the_clean_stack": -0.79}, {"atom": "Y18", "bonds_angstrom": {"O87": 2.093, "O69": 2.17, "O178": 2.241, "O68": 2.323, "O45": 2.404, "O99": 2.558, "O171": 2.799}, "iao_charge": 1.24, "iao_charge_in_the_clean_stack": 1.29}, {"atom": "O164", "bonds_angstrom": {"Si130": 1.655, "Si117": 1.655, "Y17": 2.625}, "bond_angles_degrees": [115.5, 117.7, 125.2], "iao_charge": -0.91, "iao_charge_in_the_clean_stack": -0.92}], "distances_across_the_defect_angstrom": {"Si103–Y16": 3.11, "Si130–Y16": 3.52, "Si130–Si103": 4.07}, "new_bonds_angstrom": {"Y16–O173": 2.55, "Si130–O164": 1.65}, "broken_bonds_angstrom": {"Y14–O69": 3.66, "Y18–O164": 3.81}, "largest_move_of_a_host_atom_angstrom": {"within 5 Å": 1.49, "beyond": 1.1}, "hirshfeld_spins": {"Si103": 0.56, "O57": 0.1}, "hyperfine_couplings_MHz": [{"atom": "Si103", "isotope": "Si-29", "isotropic": -751.8, "principal_values": [-859.3, -698.3, -697.7]}, {"atom": "O187", "isotope": "O-17", "isotropic": -79.2, "principal_values": [-94.7, -71.8, -71.0]}, {"atom": "O57", "isotope": "O-17", "isotropic": -47.8, "principal_values": [-80.4, -32.2, -30.9]}, {"atom": "O189", "isotope": "O-17", "isotropic": -43.1, "principal_values": [-69.8, -30.5, -29.1]}], "localised_orbitals": [{"eV": 0.99, "spin": "up", "filling": 1.0, "share_on_the_near_atoms": 0.93, "largest_shares": {"Si103": 0.52, "O57": 0.12, "O189": 0.1}}, {"eV": 3.95, "spin": "down", "filling": 0.0, "share_on_the_near_atoms": 0.9, "largest_shares": {"Si103": 0.47, "O57": 0.1, "O189": 0.08}}], "included_correction_for_periodic_images_eV": 0.1, "near_atoms_angstrom": {"Si103": [-1.19, -1.23, -0.54], "O173": [1.5, 0.94, -0.35], "Si130": [1.05, 1.85, 0.91], "Y16": [-0.1, 1.07, -2.33], "O187": [-2.43, -0.76, 0.41], "O57": [-1.52, -0.77, -2.08], "O151": [-0.46, 2.48, 0.98], "O161": [1.16, 1.04, 2.29], "O189": [-0.99, -2.82, -0.62], "Si112": [2.82, 0.57, -1.38], "O47": [-1.4, 0.23, 2.88], "O56": [1.9, 0.11, -2.65], "Si122": [0.17, 0.24, 3.31], "O45": [-1.77, 2.36, -1.55], "O172": [0.59, -1.31, 3.27], "O164": [1.94, 3.21, 0.6], "Si119": [-3.95, -0.51, -0.11], "O68": [0.98, 2.95, -2.66], "Y38": [0.81, -3.51, -1.99], "O81": [-0.91, 1.23, -4.28], "Y18": [-0.64, 4.44, -1.91], "O171": [-1.65, 4.74, 0.68], "Si117": [1.96, 4.33, 1.81], "Y17": [2.82, 3.94, -1.76], "O144": [2.77, -3.28, -3.09], "O178": [-1.03, -4.52, -2.77], "O87": [-1.24, 3.99, -3.87], "O69": [1.26, 5.45, -1.62], "O99": [-3.0, 5.31, -1.42], "O84": [2.61, -2.66, -5.86], "O146": [4.02, 4.67, -3.43], "O198": [0.47, -4.75, -5.47], "Y14": [2.75, -4.77, -4.87], "O201": [2.49, 4.07, -5.64], "O60": [4.9, -4.64, -5.58]}}, "change of HSE06's formation energy in a cell of twice the area, eV": -0.32, "higher_forms_without_the_electronic_search": {"r²SCAN": [{"eV_higher": 0.46, "net_spin_moment_mu_B": 1, "new_bonds_angstrom": {"O54–Si130": 1.78}}, {"eV_higher": 1.18, "net_spin_moment_mu_B": 1}, {"eV_higher": 1.33, "net_spin_moment_mu_B": 1, "new_bonds_angstrom": {"Si103–O180": 1.79}, "broken_bonds_angstrom": {"Y37–O180": 3.49}}]}}, {"charge": "0", "formation_energy_eV": {"HSE06": 5.63, "HISS": 6.06, "r²SCAN": 5.83}, "in_HSE06": {"net_spin_moment_mu_B": 0, "atoms": [{"atom": "Si130", "bonds_angstrom": {"O161": 1.619, "O173": 1.642, "O151": 1.654, "Si103": 2.515}, "bond_angles_degrees": [101.7, 108.0, 108.7, 109.5, 112.9, 116.1], "iao_charge": 1.36, "iao_charge_in_the_clean_stack": 1.81}, {"atom": "Si103", "bonds_angstrom": {"O189": 1.607, "O187": 1.627, "O57": 1.647, "Si130": 2.515}, "bond_angles_degrees": [97.7, 101.5, 107.8, 111.0, 113.1, 125.1], "iao_charge": 1.3, "iao_charge_in_the_clean_stack": 1.71}, {"atom": "Y16", "bonds_angstrom": {"O81": 2.116, "O68": 2.134, "O45": 2.249, "O56": 2.252, "O57": 2.256, "O173": 2.708}, "iao_charge": 1.17, "iao_charge_in_the_clean_stack": 1.23}], "distances_across_the_defect_angstrom": {"Si130–Si103": 2.52, "Si103–Y16": 3.05, "Si130–Y16": 3.13}, "new_bonds_angstrom": {"Y16–O173": 2.71, "Si103–Si130": 2.52}, "largest_move_of_a_host_atom_angstrom": {"within 5 Å": 0.46, "beyond": 0.14}, "localised_orbitals": [{"eV": 5.81, "spin": "both", "filling": 0.0, "share_on_the_near_atoms": 0.42, "largest_shares": {"Y16": 0.11, "Si130": 0.09, "Si103": 0.07, "Y34": 0.04}}], "included_correction_for_periodic_images_eV": 0.0, "near_atoms_angstrom": {"Si130": [0.4, 0.9, 0.73], "Si103": [-1.0, -0.84, -0.43], "O173": [1.7, 1.21, -0.21], "O57": [-1.33, -0.47, -1.99], "O161": [0.89, 0.54, 2.23], "O187": [-2.36, -0.64, 0.43], "O151": [-0.54, 2.23, 1.0], "O189": [-0.62, -2.4, -0.54], "Y16": [0.05, 1.28, -2.35], "O56": [1.95, 0.09, -2.47], "Si112": [2.91, 0.65, -1.26], "O45": [-1.64, 2.54, -1.55], "O47": [-1.63, 0.09, 2.99], "Si122": [-0.06, 0.0, 3.42], "O172": [0.27, -1.55, 3.54], "Si119": [-3.87, -0.39, -0.09], "Y38": [0.94, -3.18, -2.12], "O68": [1.2, 3.03, -2.79], "O81": [-0.79, 1.36, -4.29]}}, "change of HSE06's formation energy in a cell of twice the area, eV": 0.0, "higher_forms_without_the_electronic_search": {"r²SCAN": [{"eV_higher": 1.22, "net_spin_moment_mu_B": 0, "new_bonds_angstrom": {"Y16–O173": 2.56, "Si130–O164": 1.67}, "broken_bonds_angstrom": {"Y14–O69": 3.6, "Y18–O164": 3.81}}, {"eV_higher": 1.63, "net_spin_moment_mu_B": 0, "new_bonds_angstrom": {"O54–Si130": 1.8}}]}}], "to_add_to_HSE06's_formation_energies_eV": {"with O from amorphous SiO₂ that is in equilibrium with the element Si": -4.29}, "charges_tried_and_not_held": {"HSE06": {"−1": "an electron lay in the stack's own empty states, wholly or in part"}, "r²SCAN": {"−1": "an electron lay in the stack's own empty states, wholly or in part", "−2": "an electron lay in the stack's own empty states, wholly or in part"}}, "agreement_of_the_functionals": {"formation_energies_of_one_sign": "3 of 3"}, "run_times": ["r²SCAN relaxation in our DFT code (205 atoms): 38 s on 16 vCPUs (AMD EPYC).", "search of the defect's forms with the learned potential PET-MAD, 2 runs (204 atoms): 156 to 183 s each on 16 vCPUs (Intel Xeon).", "r²SCAN single point with a search for lower states in our DFT code (205 atoms): 169 s on 16 vCPUs (AMD EPYC).", "r²SCAN rough single points on the proposed forms in our DFT code, 2 runs (204 atoms): 79 to 107 s each on 16 vCPUs (AMD EPYC 9755).", "r²SCAN relaxation in our DFT code, 25 runs (204 to 205 atoms): 11 to 20 s each on one H100.", "relaxations with a learned potential, and not DFT, 5 runs (204 atoms): 10 to 23 s each on one shared H100.", "r²SCAN single point with a search for lower states in our DFT code, 4 runs (204 atoms): 13 to 15 s each on one H100.", "HSE06 relaxation in our DFT code (205 atoms): 310 s on 16 vCPUs (AMD EPYC).", "HSE06 single point with a search for lower states in our DFT code (205 atoms): 32 s on one H200.", "HSE06 relaxation in our DFT code, 8 runs (204 to 410 atoms): 16 to 74 s each on one H100.", "HSE06 single point with a search for lower states in our DFT code, 5 runs (204 atoms): 32 to 162 s each on one H100.", "HISS single point with a search for lower states in our DFT code, 3 runs (204 atoms): 48 to 74 s each on one H100.", "HISS single point with a search for lower states in our DFT code (205 atoms): 56 s on one H200.", "TASK single point with a search for lower states in our DFT code, 3 runs (204 atoms): 12 to 14 s each on one H100.", "TASK single point with a search for lower states in our DFT code (205 atoms): 130 s on 16 vCPUs (AMD EPYC)."]}